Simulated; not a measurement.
{"formula": "Zr3Ti2", "space_group": "C2/c", "property": "optical response and colour of a metal", "method": {"name": "r²SCAN", "program": "dft", "known_error": "In our tests on 21 metals, its reflectance near 633 nm missed the measured one by 4 percentage points in the median, but by 19 to 28 in copper, TiN and AuAl₂, and in an earlier test by 38 in VN."}, "notes": ["The spectrum is that of independent particles, without local fields or spin–orbit coupling. The free electrons' damping isn't calculated, but taken as 0.1 eV. The transitions between bands are smeared by 0.1 eV, and their lifetimes, which would smooth peaks and dips, are left out.", "A reflectance is a flat surface's at normal incidence, and the colour is that of its mirror reflection in daylight. They and ε are means over polarisations. The film is free-standing and has that mean ε, and the sunlight is AM1.5G. The sphere is far smaller than the wavelength, and a value for a range is a mean over photon energy.", "The lowest plasmon is taken as the first energy at which ε₁ rises through zero with an ε₂ under 2, or under 5 if that zero is sharp. The strongest peak of energy loss can lie far higher. Over 8 eV ε₁ often grazes zero, so the plasmon can be many eV wide, and another zero could have counted. Its energy hasn't been tested against measurement."], "values": {"unscreened_plasma_energy_of_free_electrons_eV": 2.49, "least_unscreened_plasma_energy_over_polarisations_eV": 2.35, "polarisation_of_plasmon_and_onset": "in the direction in which the crystal conducts best", "lowest_plasmon_eV": 9.49, "interband_onset_eV": null, "reflectance_percent": {"450 nm": 59, "550 nm": 60, "633 nm": 61, "650 nm": 62}, "permittivity_at_633_nm": {"ε1": -2.9, "ε2": 28}, "interband_ε2": {"0.5 eV": 65, "0.75 eV": 70, "1 eV": 51, "1.25 eV": 41, "1.5 eV": 35, "2 eV": 27, "3 eV": 17, "5 eV": 7.7}, "plasmonic_quality_−ε1/ε2_at_633_nm": 0.1, "colour_CIELAB": {"L*": 82, "a*": 1, "b*": 1, "C*": 1}, "sunlight_absorbed_by_an_opaque_piece_percent": 37, "daylight_through_a_10_nm_film_percent": 17, "width_of_hyperbolic_range_eV": 0.0, "absorption_of_a_small_sphere_in_water_um2_per_um3": {"400 to 700 nm": 12, "700 to 1350 nm": 3.7}, "mean_interband_ε2_from_800_to_2500_nm": 53}, "structure": {"cell": {"a": 10.365, "b": 5.416, "c": 7.952, "beta": 109.59}, "sites": [["Zr", "4e", 0, 0.2029, 0.25], ["Zr", "8f", 0.1861, 0.1655, 0.6452], ["Ti", "8f", 0.1076, 0.343, 0.9586]], "relaxed_in": "r²SCAN", "starting_structure": "a calculated one from the Alexandria database"}, "ground_state": {"method": "r²SCAN", "program": "dft", "energy_above_hull_meV_per_atom": 56, "magnetic_order": "none"}, "notes_on_the_results": {"notes": ["The free electrons' plasma energy is 2.49 eV (2.7 at 48° from c, 2.4 along b and 2.4 at 29° from a). The plasmon is given for light polarised in the direction in which the crystal conducts best. That polarisation's ε₁ first rises through zero at 0.51 eV, but with an ε₂ of 53 that is too damped to count as a plasmon. The lowest zero that is sharp, or has little loss, is the plasmon at 9.49 eV.", "For light polarised in the direction in which the crystal conducts best, the ε₂ of the transitions between bands is already over 1 at 0.3 eV, the lowest energy that is looked at, so no onset is given. A clear window, in which it stays under 1 just above the plasmon, is looked for only where the plasmon lies under 5 eV.", "At 633 nm, by axis, ε is −11 + 25i at 14° from a, 0.26 + 28i along b and 1.7 + 30i at 33° from c. Depending on the polarisation, the reflectance runs from 59 to 66%, a contrast of 7 points.", "The absorption of a small sphere of it in water has no strong, clear peak between 0.5 and 5 eV, but rises to 65 μm² per μm³ by 5 eV. The sphere's plasmon needs ε₁ near −3.5 and a small ε₂.", "From 0.79 eV to 2.03 eV, ε₁ is negative for one polarisation and positive for another, and that is the widest of several such stretches. But to count as hyperbolic it has to be larger in size than ε₂ in both, and no such range is 0.05 eV wide. Within that stretch it comes nearest at 0.96 eV, where ε is −15 + 71i at 24° from a and 9.1 + 44i along b."]}, "run_times": {"this_property": ["r²SCAN single point with independent-particle optics (10 atoms, 300 k-points, 150-point k-mesh for the optics, 173 bands, k·p interpolation between the k-points): 43 s on 16 vCPUs (AMD EPYC)."]}}